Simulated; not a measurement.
{"title": "Selective deposition: binding and first reactions of HfCp(NMe₂)₃ [(cyclopentadienyl)tris(dimethylamido)hafnium] on W(110), with half a layer of O in threefold hollows (2×1)", "notation": "A star marks what is bound to the surface. Cp is cyclopentadienyl and NMe₂ is dimethylamido.", "series": [{"series": "Selective deposition: HfCp(NMe₂)₃ [(cyclopentadienyl)tris(dimethylamido)hafnium] on each surface", "what_changes": "the surface"}, {"series": "Selective deposition: each precursor on W(110), with half a layer of O in threefold hollows (2×1)", "what_changes": "the precursor"}], "method": {"slab": "The slab was cut from the bulk crystal, with 4 atomic layers. The lowest 2 are held at the bulk's places. For this record DFT relaxed all but the 32 held atoms of the slab's 72 (W₆₄O₈), in a periodic cell of 10.95 by 10.95 Å at 109° (1.13 nm²) that is 30 Å high.", "dft": "Plane-wave PAW DFT, with a cutoff of 540 eV (around which the plane waves fade out), a 3×3 mesh of k-points centred on Γ, Gaussian smearing of 0.2 eV and a dipole correction. Each gas is one molecule in a box, at the same cutoff. Structures were converged on r²SCAN+rVV10's own forces, to 0.03 eV/Å unless a doubt says otherwise, by our optimiser, in which a learned potential only chooses the next point. Each energy is then a single point with a search for lower electronic states, magnetic ones included. The values in optB88-vdW, rev-vdW-DF2 and RPBE are such single points on r²SCAN+rVV10's structures, and not those methods' own minima or saddles. RPBE has no dispersion term, so can put a state that dispersion binds, as it does a large adsorbed molecule, far too high.", "search_for_poses": "Poses of the whole molecule were proposed by the learned potential PET-MAD-S 1.6.0 and another learned potential, from 240 starts and by brief heating. DFT relaxed 6 of the lowest. The bound state is the lowest that stayed whole, of those and of the reactions' own starts, and a lower one may exist.", "search_for_reactions": "The sorts of reaction were chosen by rule, from the molecule's groups and the face's sites. Each was searched with the potential PET-MAD (PET-MAD-S 1.6, learned from r²SCAN without spin), with D3(BJ) added, from many docked starts at a few sites of each kind and from the lowest poses, by climbing from half-made bonds and by driving them. DFT followed the likeliest paths of the likeliest sorts, going by their tops and by how firmly their products are held. A product is its own path's, and a lower one may lie at another site. A saddle has a negative curvature in DFT, and was followed down on both sides. No barrier was searched for between the gas, the bound state and a path's own start. A lower path, or another reaction altogether, may exist.", "warnings": "The optimiser's points go through the program's interface for dynamics, which can warn of a trajectory's energy whenever the search jumps to an unrelated structure. A real change of electronic state at a given structure shows against its single point, and is then listed as a doubt.", "states": "All of these are r²SCAN+rVV10's, unless a key names another method. An atom's number is its place in the cell, and a bonded neighbour is any atom within about 1.3 times the sum of the covalent radii, which at a saddle can be a mere contact. Energies count from the surface before the step, with any arriving gas far away. An imaginary wavenumber is from DFT's curvature along a direction that the optimiser's model gave, so its size is a lower limit. Where a molecule has no bound empty level, its LUMO is a state of its box. A d band's centre is taken from 10 eV below the Fermi level to 5 eV above. The dipole is the whole cell's, and is positive where its positive end is on top. Positions are those of the molecule and the atoms that hold it, with the vacuum along +z."}, "known_errors": ["This method's transition states missed our check against measurements: r²SCAN+rVV10 put 18 of 19, mostly of small molecules on silicon and metals, lower against the gas than experiments do, and was off by 0.38 eV on average (76% of their mean size, or 3.7 decades in a rate at 250 °C), and rev-vdW-DF2 by 0.30 eV (59%). A second check judged r²SCAN+rVV10's mean errors by pass marks that we fixed beforehand. Its measurements are mostly of small molecules, and its desorptions mostly of weakly bound ones, near 200 K. The 55 free-energy barriers to desorption from metals were 22% off, mostly too high, which passes, but is no better than guessing one value for all (rev-vdW-DF2 was 30% off, mostly too low, and misses). Without Au and Ag r²SCAN+rVV10's error is 32%, which would miss. The 31 on bare oxides and graphite were 18% off, which passes (rev-vdW-DF2 was 29% off, and misses). The 20 prefactors of desorption were 1.5 decades off, mostly too high, which only just passes, but is no better than guessing one value for all. The 16 free-energy barriers to a first reaction on metals were 26% off, mostly too low, which misses (rev-vdW-DF2 was 26% off, mostly too low, and misses). The 14 free-energy barriers to a layer's decomposition on metals were 51% off, mostly too high, which misses, and is no better than guessing one value for all (rev-vdW-DF2 was 50% off, and misses). The worst was four times too high, in a perfect layer that left its fragments no free site, and 3 more layers gave no value. The 10 chances that a precursor reacts at a collision were 4.2 decades off, too high in 8, which misses, and is no better than guessing one value for all (rev-vdW-DF2 was 4.0 decades off, too high in 8, and misses). About half of those references are our estimates from the dose that saturates a face, whereas the calculation is for its best site. The 12 chances that H₂ or CH₄ reacts at a collision with a metal were 1.6 decades off, too high in 12, which passes (rev-vdW-DF2 was 1.0 decades off, too high in 10, and passes). The 43 full layers' densities were 27% off, which misses. On metals the outcome was right for 42 of 43 molecules that react on heating, and 18 of 27 that leave whole, which misses. Another 5 of its slowest cases hadn't ended. No rate was checked for a precursor of Mo, Ru or Hf, on a native oxide, or for any precursor on a layer.", "In r²SCAN+rVV10, 39 bound states moved by 0.02 eV on average (1% of the binding), and by 0.2 eV at most. The tops of 34 fastest reactions moved by 0.11 eV (11% of the barrier): four were lower by 0.1 to 0.5 eV, and three were higher, the worst by 0.8 and 1.2 eV. Once a slower reaction's top fell by 0.5 eV, which made it the fastest. Both searches share their potentials and their rules for sites, so they can miss the same path.", "Outside the rates, energies are electronic ones, extrapolated to no smearing, with no zero-point, thermal or entropy terms and no spin–orbit coupling. They hold for this slab and coverage, and the slab's size wasn't varied for this case.", "The face is one ideal slab, without steps, defects or impurities other than any that its description names, and it carries one such molecule in each cell.", "These are calculated steps on ideal slabs, and no forecast of whether or where a film grows, even where the methods agree. A rule that we built on such steps called 22 of 50 published cases of selective deposition rightly (44%), where always saying “no selectivity” gets 25."], "doubts": ["Some of these results are doubtful; see the notes after them."], "binding": {"value": {"quantity": "adsorption energy, which is negative where it binds. With its sign turned it's the barrier to desorption, if none lies in the way of adsorption", "eV": {"r²SCAN+rVV10": -2.05, "optB88-vdW": -1.76, "rev-vdW-DF2": -1.51, "RPBE": 2.0}, "agreement": "The slab's 3 methods with dispersion agree on the sign, and span 0.54 eV, or 26% of r²SCAN+rVV10's value. RPBE, without dispersion, has the opposite sign to r²SCAN+rVV10."}, "relaxed_poses_above_the_lowest_in_r²SCAN+rVV10_eV": "0.00 (it reacted), 0.00 (it reacted), 0.45 (it reacted), 0.83, 1.05, 1.25. These are the relaxations' own energies, before any search for a lower magnetic state.", "held_by": "2 bonds between its Hf and the face's O, 2 bonds between its N and the face's W and 2 bonds between its Hf and the face's W", "shortest_distances_Å": {"its Hf to the face's O": 2.24, "its N to the face's W": 2.26, "its Hf to the face's W": 3.27}, "its_most_stretched_bond": "Hf–N, by 17%", "states": {"the surface alone": {"bonded_neighbours_Å": {"W58": "O70 2.04, 10 W at 2.63 to 3.19", "O70": "W58 2.04, W62 2.05, W63 2.07"}, "bader_charges_e": {"W58": 0.38, "O70": -1.14}, "work_function_eV": 5.13, "d_band_centres_from_the_fermi_level_eV": {"W58": -0.55}, "dipole_e_Å": 0.0}, "the free molecule": {"bonded_neighbours_Å": {"Hf73": "N103 2.04, N85 2.04, N94 2.05, C77 2.51, C76 2.53, C78 2.54, C74 2.55, C75 2.56", "N94": "C93 1.44, C95 1.45, Hf73 2.05"}, "bader_charges_e": {"Hf73": 2.35, "N94": -1.26}, "homo_lumo_gap_eV": {"r²SCAN+rVV10": 3.76}}, "the bound molecule": {"bonded_neighbours_Å": {"W58": "O70 2.19, N94 2.26, 10 W at 2.61 to 3.35, Hf73 3.46", "O70": "W62 2.05, W63 2.14, W58 2.19, Hf73 2.24", "Hf73": "N85 2.09, N103 2.34, N94 2.40, O70 2.24, O69 2.35, C75 2.49, C76 2.52, C74 2.58, C77 2.63, C78 2.66, W62 3.27, W58 3.46", "N94": "C93 1.47, C95 1.48, W58 2.26, Hf73 2.40"}, "bader_charges_e": {"W58": 0.6, "O70": -1.25, "Hf73": 2.42, "N94": -1.21, "sum over the atoms from the gas": 0.31}, "work_function_eV": 3.67, "dipole_e_Å": 0.9}}, "vibrations": {"method": "r²SCAN+rVV10, harmonic, with imaginary wavenumbers written as negative", "moving_atoms": "C11H23HfN3O4", "zero_point_energy_less_the_reactants_eV": 0.24, "wavenumbers_per_cm": [3272, 3252, 3244, 3228, 3226, 3194, 3169, 3165, 3138, 3086, 3076, 3068, 3044, 3027, 3015, 3008, 2989, 2977, 2975, 2970, 2951, 2938, 2935, 1517, 1514, 1511, 1508, 1503, 1497, 1491, 1486, 1483, 1479, 1474, 1471, 1463, 1455, 1450, 1444, 1442, 1422, 1417, 1416, 1413, 1400, 1295, 1244, 1216, 1213, 1167, 1159, 1153, 1149, 1123, 1112, 1110, 1108, 1104, 1101, 1097, 1093, 1058, 1048, 1044, 1026, 1024, 966, 962, 916, 903, 898, 870, 865, 851, 824, 800, 625, 616, 583, 580, 555, 547, 530, 529, 509, 497, 472, 466, 449, 435, 430, 423, 409, 407, 391, 388, 372, 367, 355, 349, 348, 342, 325, 309, 292, 280, 268, 254, 249, 241, 237, 224, 211, 196, 188, 175, 156, 151, 144, 111, 100, 92, 79, 56, 46, 34]}, "positions_Å": "W58 8.07 7.76 12.94; W62 11.05 7.77 12.82; W63 10.06 10.30 12.71; O70 9.70 8.69 14.07; Hf73 9.89 7.36 15.86; C74 10.27 6.33 18.19; C75 8.92 6.15 17.81; C76 8.90 5.22 16.74; C77 10.23 4.83 16.47; C78 11.07 5.52 17.37; H79 10.64 6.96 18.98; H80 8.07 6.61 18.28; H81 8.03 4.82 16.24; H82 10.55 4.15 15.70; H83 12.13 5.40 17.44; C84 9.45 9.20 18.50; N85 9.79 9.04 17.09; C86 9.99 10.40 16.61; H87 10.30 9.57 19.08; H88 8.65 9.95 18.61; H89 9.09 8.29 18.97; H90 10.18 10.45 15.55; H91 9.11 11.02 16.81; H92 10.84 10.88 17.13; C93 6.59 6.91 15.78; N94 7.62 7.76 15.15; C95 7.27 9.12 15.63; H96 6.63 5.89 15.43; H97 6.70 6.93 16.86; H98 5.59 7.30 15.56; H99 6.28 9.40 15.24; H100 7.22 9.14 16.72; H101 7.99 9.86 15.31; C102 13.06 6.82 15.56; N103 12.05 7.80 15.11; C104 12.56 9.10 15.61; H105 13.19 6.91 16.64; H106 12.76 5.80 15.32; H107 14.05 7.00 15.13; H108 12.41 9.16 16.70; H109 12.03 9.93 15.16; H110 13.62 9.22 15.41"}, "reactions": [{"sort": "scission of its Hf–NMe₂ bond", "equation": "HfCp(NMe₂)₃ → Hf(C₅H₅)(NMe₂)₂* + NMe₂*", "reacting_bonds": {"where_the_path's_search_began": "with only the ligand brought to a W atom bonded to two O and ten W", "bonds_to_break": ["Hf73–N103"], "pairs_that_the_search_drew_together": ["N103–W62"]}, "outcome": "No barrier was found along this path. DFT followed it downhill to the reacted state. It starts 2.05 eV below the reactants apart, with the gas's nearest atom 2.1 Å from one of the surface's. That took a rough scan of the bonds' lengths out of a shallow minimum, which rose by no more than 0.01 eV.", "doubts": ["Some of these results are doubtful; see the notes after them."], "values": [{"quantity": "reaction energy with all the products on the surface, from the reactants apart", "eV": {"r²SCAN+rVV10": -2.56, "optB88-vdW": -2.19, "rev-vdW-DF2": -2.01, "RPBE": 1.64}, "agreement": "The slab's 3 methods with dispersion agree on the sign, and span 0.55 eV, or 21% of r²SCAN+rVV10's value. RPBE, without dispersion, has the opposite sign to r²SCAN+rVV10."}], "states": [{"state": "the path's start", "is": "a minimum", "energy_eV": -2.05, "lengths_Å": {"Hf73–N103": 2.34, "N103–W62": 2.5}, "bonded_neighbours_Å": {"W62": "O70 2.05, O69 2.15, N103 2.50, 10 W at 2.55 to 3.26, Hf73 3.27", "Hf73": "N85 2.09, N103 2.34, N94 2.40, O70 2.24, O69 2.35, C75 2.49, C76 2.52, C74 2.58, C77 2.63, C78 2.66, W62 3.27, W58 3.46", "N103": "C102 1.48, C104 1.48, Hf73 2.34, W62 2.50"}, "bader_charges_e": {"W62": 0.72, "Hf73": 2.42, "N103": -1.19, "sum over the atoms from the gas": 0.31}, "work_function_eV": 3.67, "dipole_e_Å": 0.9, "other_bonds_since_the_reactants": "W58–Hf73, W58–N94, W62–Hf73, O69–Hf73 and O70–Hf73 formed"}, {"state": "the path's end", "is": "a minimum", "energy_eV": -2.56, "lengths_Å": {"Hf73–N103": 3.47, "N103–W62": 2.29}, "bonded_neighbours_Å": {"W62": "O70 2.06, O69 2.13, N103 2.29, 10 W at 2.58 to 3.24, Hf73 3.37", "Hf73": "N85 2.11, N94 2.22, O70 2.19, O69 2.26, C75 2.51, C74 2.52, C78 2.59, C76 2.60, C77 2.63, W58 3.16, W62 3.37, W57 3.47", "N103": "C104 1.47, C102 1.48, W50 2.13, W62 2.29"}, "bader_charges_e": {"W62": 0.8, "Hf73": 2.36, "N103": -1.18, "sum over the atoms from the gas": 0.27}, "work_function_eV": 3.63, "dipole_e_Å": 0.92, "other_bonds_since_the_reactants": "W50–N103, W57–Hf73, W58–Hf73, W58–N94, W62–Hf73, O69–Hf73 and O70–Hf73 formed"}], "positions_Å": {"the path's end": "W50 2.65 7.78 12.73; W58 -2.90 7.77 12.85; W62 0.08 7.75 12.83; Hf73 -1.62 7.05 15.65; C74 -0.87 5.68 17.62; C75 -2.27 5.86 17.77; C76 -2.90 5.08 16.77; C77 -1.90 4.46 16.00; C78 -0.65 4.82 16.53; H79 -0.09 6.10 18.24; H80 -2.77 6.44 18.53; H81 -3.96 4.94 16.64; H82 -2.07 3.79 15.17; H83 0.30 4.50 16.14; C84 -0.93 8.59 18.44; N85 -1.10 8.60 16.99; C86 -0.96 10.02 16.65; H87 0.09 8.87 18.72; H88 -1.59 9.34 18.90; H89 -1.16 7.64 18.91; H90 -0.93 10.20 15.58; H91 -1.80 10.60 17.07; H92 -0.05 10.44 17.09; C93 -4.78 7.24 15.91; N94 -3.64 7.89 15.23; C95 -3.77 9.30 15.64; H96 -4.91 6.22 15.61; H97 -4.61 7.29 17.00; H98 -5.71 7.78 15.70; H99 -4.71 9.72 15.24; H100 -3.81 9.37 16.73; H101 -2.94 9.90 15.29; C102 1.93 6.82 15.50; N103 1.56 7.89 14.56; C104 1.69 9.12 15.34; H105 1.33 6.90 16.42; H106 1.80 5.82 15.07; H107 2.99 6.92 15.78; H108 1.17 9.00 16.30; H109 1.19 9.97 14.84; H110 2.74 9.38 15.51"}, "notes_on_the_results": {"doubts": ["In the path's start the molecule comes within 2.5 Å of its periodic image, so the values are those of a crowded layer."]}}, {"sort": "scission of one of its C–H bonds on the face's metal atoms", "equation": "HfCp(NMe₂)₃ → C₁₁H₂₂HfN₃* + H*, by C–H scission, on the face's metal atoms", "reacting_bonds": {"where_the_path's_search_began": "at a C bonded to three H and one N, over one W atom", "bonds_to_break": ["C102–H107"], "pairs_that_the_search_drew_together": ["H107–W50", "C102–W50"]}, "outcome": "One saddle was found on the path.", "doubts": ["Some of these results are doubtful; see the notes after them."], "values": [{"quantity": "barrier, from the bound molecule to the highest saddle", "eV": {"r²SCAN+rVV10": 0.91, "optB88-vdW": 1.07, "rev-vdW-DF2": 0.91, "RPBE": 1.46}, "agreement": "The slab's 3 methods with dispersion span 0.16 eV, or 18% of r²SCAN+rVV10's value."}, {"quantity": "energy of the highest saddle, from the reactants apart", "eV": {"r²SCAN+rVV10": -1.13, "optB88-vdW": -0.69, "rev-vdW-DF2": -0.6, "RPBE": 3.45}, "agreement": "The slab's 3 methods with dispersion agree on the sign, and span 0.53 eV, or 47% of r²SCAN+rVV10's value. RPBE, without dispersion, has the opposite sign to r²SCAN+rVV10."}, {"quantity": "reaction energy with all the products on the surface, from the reactants apart", "eV": {"r²SCAN+rVV10": -2.17, "optB88-vdW": -1.59, "rev-vdW-DF2": -1.5, "RPBE": 2.56}, "agreement": "The slab's 3 methods with dispersion agree on the sign, and span 0.67 eV, or 31% of r²SCAN+rVV10's value. RPBE, without dispersion, has the opposite sign to r²SCAN+rVV10."}], "states": [{"state": "the saddle", "is": "a saddle", "energy_eV": -1.13, "lengths_Å": {"C102–H107": 1.57, "H107–W50": 1.79, "C102–W50": 2.48}, "imaginary_wavenumber_per_cm": 1009, "bonded_neighbours_Å": {"W50": "H107 1.79, O66 2.18, C102 2.48, 10 W at 2.61 to 3.22", "C102": "H106 1.08, H105 1.10, N103 1.44, W50 2.48", "H107": "W50 1.79"}, "bader_charges_e": {"W50": 0.51, "C102": 0.16, "H107": -0.19, "sum over the atoms from the gas": 0.01}, "work_function_eV": 3.52, "dipole_e_Å": 0.98, "other_bonds_since_the_reactants": "W49–Hf73, W49–N103, W52–Hf73, W52–N85, W53–Hf73, W53–N94, O65–Hf73 and O68–Hf73 formed"}, {"state": "the path's end", "is": "a minimum", "energy_eV": -2.17, "lengths_Å": {"C102–H107": 2.71, "H107–W50": 1.87, "C102–W50": 2.35}, "bonded_neighbours_Å": {"W50": "H107 1.87, O66 2.18, C102 2.35, 10 W at 2.65 to 3.20", "C102": "H106 1.09, H105 1.09, N103 1.46, W50 2.35, W49 2.41", "H107": "W50 1.87, W51 1.97"}, "bader_charges_e": {"W50": 0.67, "C102": -0.03, "H107": -0.44, "sum over the atoms from the gas": -0.42}, "work_function_eV": 3.5, "dipole_e_Å": 1.0, "other_bonds_since_the_reactants": "W49–Hf73, W49–C102, W49–N103, W51–H107, W52–Hf73, W52–N85, W53–Hf73, W53–N94 and 2 more formed"}], "notes_on_the_results": {"doubts": ["In the saddle the molecule comes within 2.6 Å of its periodic image, so the values are those of a crowded layer."]}}], "other_sorts_that_were_searched": [{"sort": "scission of one of its C–H bonds at the face's O", "equation": "HfCp(NMe₂)₃ → C₁₁H₂₂HfN₃* + H*, by C–H scission, with the H going to the face's O", "outcome": "The potential ranked it behind those above, so DFT didn't follow it."}, {"sort": "scission of its Hf–C₅H₅ bond", "equation": "HfCp(NMe₂)₃ → Hf(NMe₂)₃* + C₅H₅*", "outcome": "The potential ranked it behind those above, so DFT didn't follow it."}], "rates": {"about": "Rates are by transition-state theory, from each named method's energies on r²SCAN+rVV10's structures, with a value for each temperature. The spread is the range of the methods' logarithms. rev-vdW-DF2 and optB88-vdW are close kin, so their agreement shows little. Gases are ideal, with their translation, rigid rotation, symmetry number and spin. Calculated vibrations are r²SCAN+rVV10's harmonic ones, of the whole molecule and of the surface's light atoms that it engages. A small imaginary one counts as real, and any under 50 cm⁻¹ is raised to that. Every site is taken to cover 0.2 nm², to match the calculated one, to ignore its neighbours and to trap each molecule that strikes it while it's empty. Desorption follows from that by detailed balance. “At once” marks a constant over kT/h, about 10¹³ s⁻¹, where this theory fails and no spread is given. A reaction's rate is how fast an unreacted site is converted for good, if that were its only reaction. A product can fall back until its by-product leaves, or until a further step uses it up, which is assumed to take a second. Only the time that a site spends unreacted is counted, so a rate can exceed that step's. A reaction with no barrier, whose product lies below the bound molecule, is taken straight from the gas, with no wait as that molecule, so its rate is an upper limit. An H atom that splits off an arriving molecule on a metal is assumed not to return. The rate includes the wait for a molecule, so it can't exceed the collisions, and methods that all reach that limit may still differ on the barrier. Tunnelling, other conformers and a weakly bound molecule's free gliding are left out, so the spread isn't the whole error. These are single steps on an ideal face, and not rates of growth.", "celsius": [150, 250, 350, 450], "gas_pressure_Pa": 10, "log10_collisions_with_a_site_per_second": [4.1, 4.1, 4.0, 4.0], "the_whole_molecule": {"vibrations": "calculated", "entropy_of_adsorption_J_per_mol_K_at_250_C_and_1_bar": -309, "desorption": {"log10_prefactor_per_second_at_250_C": 24.0, "arrhenius_activation_energy_eV_at_250_C": {"r²SCAN+rVV10": 1.84, "rev-vdW-DF2": 1.31, "optB88-vdW": 1.55}, "log10_rate_constant_per_second": {"r²SCAN+rVV10": [2.1, 6.3, 9.1, 11.1], "rev-vdW-DF2": [8.4, 11.4, "at once", "at once"], "optB88-vdW": [5.5, 9.0, 11.4, 13.1], "spread": [6.3, 5.1, null, null]}}, "log10_share_of_sites_taken_if_it_did_not_react": {"r²SCAN+rVV10": [0.0, -2.2, -5.1, -7.1], "rev-vdW-DF2": [-4.3, -7.3, -9.4, -10.8], "optB88-vdW": [-1.4, -4.9, -7.4, -9.1], "spread": [4.3, 5.1, 4.3, 3.7]}}, "reactions": [{"equation": "HfCp(NMe₂)₃ → Hf(C₅H₅)(NMe₂)₂* + NMe₂*", "note": "No barrier was found on the path to its product. By r²SCAN+rVV10 at 250 °C its product mostly falls back, so its rate rests on the assumed further step, and would be higher if that is quicker.", "vibrations": "calculated", "log10_rate_of_first_reaching_its_product_per_site_per_second": {"r²SCAN+rVV10": [4.1, 4.1, 4.0, 4.0], "rev-vdW-DF2": [4.1, 4.1, 4.0, 4.0], "optB88-vdW": [4.1, 4.1, 4.0, 4.0], "spread": [0.0, 0.0, 0.0, 0.0]}, "log10_rate_per_site_per_second_if_it_were_the_only_reaction": {"r²SCAN+rVV10": [4.1, 2.6, -1.0, -3.7], "rev-vdW-DF2": [1.6, -2.6, -5.4, -7.5], "optB88-vdW": [3.6, -0.9, -4.0, -6.2], "spread": [2.5, 5.2, 4.4, 3.8]}}, {"equation": "HfCp(NMe₂)₃ → C₁₁H₂₂HfN₃* + H*, by C–H scission, on the face's metal atoms", "note": "By r²SCAN+rVV10 at 150 °C its H could return within a second, so its rate holds only if that H is carried off.", "vibrations": "calculated", "over_its_transition_state_from_the_bound_molecule": {"log10_prefactor_per_second_at_250_C": 12.2, "arrhenius_activation_energy_eV_at_250_C": {"r²SCAN+rVV10": 0.79, "rev-vdW-DF2": 0.79, "optB88-vdW": 0.95}, "log10_rate_constant_per_second": {"r²SCAN+rVV10": [2.8, 4.6, 5.8, 6.7], "rev-vdW-DF2": [2.8, 4.6, 5.8, 6.7], "optB88-vdW": [0.9, 3.1, 4.5, 5.6], "spread": [1.9, 1.5, 1.3, 1.1]}}, "log10_reverse_rate_constant_per_second": {"r²SCAN+rVV10": [1.0, 3.4, 5.0, 6.1], "rev-vdW-DF2": [2.6, 4.7, 6.1, 7.1], "optB88-vdW": [2.7, 4.7, 6.1, 7.1], "spread": [1.7, 1.3, 1.1, 1.0]}, "log10_chance_that_a_colliding_molecule_reacts_before_it_leaves": {"r²SCAN+rVV10": [-0.1, -1.7, -3.3, -4.4], "rev-vdW-DF2": [-5.6, -6.8, -7.6, -8.1], "optB88-vdW": [-4.5, -5.9, -6.9, -7.5], "spread": [5.5, 5.1, 4.3, 3.7]}, "log10_rate_per_site_per_second_if_it_were_the_only_reaction": {"r²SCAN+rVV10": [2.8, 2.4, 0.8, -0.4], "rev-vdW-DF2": [-1.5, -2.7, -3.5, -4.1], "optB88-vdW": [-0.4, -1.9, -2.8, -3.5], "spread": [4.3, 5.1, 4.3, 3.7]}}]}, "notes_on_the_results": {"doubts": ["The bound molecule comes within 2.5 Å of its periodic image, so its energy includes that contact."]}, "run_times": ["placing of the adsorbate's starts, by geometry alone: 7 s on 4 vCPUs (AMD EPYC).", "relaxations with a learned potential, and not DFT, 2 runs (110 atoms): 2 to 64 s each on one shared H100.", "anneals by molecular dynamics, and relaxations with a learned potential, and not DFT, 3 runs (110 atoms): 29 to 68 s each on one shared H100.", "search for poses with the learned potential PET-MAD-S 1.6.0 and D3 (110 atoms): 2,281 s on 16 vCPUs (AMD EPYC).", "r²SCAN+rVV10 relaxation, with the learned potential PET-MAD choosing the steps, 10 runs (72 to 110 atoms): 194 to 991 s each on 16 vCPUs (AMD EPYC, Intel Xeon).", "r²SCAN+rVV10 single point, with a search for lower electronic states, 10 runs (72 to 110 atoms): 648 to 2,156 s each on 16 vCPUs (AMD EPYC, Intel Xeon).", "r²SCAN+rVV10 relaxation of a molecule in the DFT code, with the learned potential PET-MAD choosing the steps (38 atoms): 79 s on 16 vCPUs (AMD EPYC).", "r²SCAN+rVV10 single point of a molecule in the DFT code, with a search for lower electronic states (38 atoms): 49 s on 16 vCPUs (AMD EPYC).", "search for the step's paths with the learned potential PET-MAD and D3(BJ), 4 runs (110 atoms): 2,946 to 7,473 s each on 16 vCPUs (AMD EPYC, Intel Xeon).", "r²SCAN+rVV10 search for saddles and their ends in the DFT code, with the learned potential PET-MAD choosing the steps, 2 runs (110 atoms): 3,349 to 3,479 s each on 32 vCPUs (AMD EPYC, Intel Xeon).", "rev-vdW-DF2 single point of a molecule in the DFT code, with a search for lower electronic states (38 atoms): 27 s on 16 vCPUs (AMD EPYC).", "optB88-vdW single point of a molecule in the DFT code, with a search for lower electronic states (38 atoms): 33 s on 16 vCPUs (AMD EPYC).", "RPBE single point of a molecule in the DFT code, with a search for lower electronic states (38 atoms): 28 s on 16 vCPUs (AMD EPYC).", "rev-vdW-DF2 single point, with a search for lower electronic states (72 atoms): 1,011 s on 16 vCPUs (Intel Xeon).", "optB88-vdW single point, with a search for lower electronic states (72 atoms): 964 s on 16 vCPUs (Intel Xeon).", "RPBE single point, with a search for lower electronic states (72 atoms): 1,262 s on 16 vCPUs (Intel Xeon).", "rev-vdW-DF2 single points on 2 structures in the DFT code, with a search for lower electronic states (110 atoms): 991 s on 16 vCPUs (AMD EPYC).", "optB88-vdW single points on 2 structures in the DFT code, with a search for lower electronic states (110 atoms): 844 s on 16 vCPUs (AMD EPYC).", "RPBE single points on 2 structures in the DFT code, with a search for lower electronic states (110 atoms): 918 s on 16 vCPUs (AMD EPYC).", "rev-vdW-DF2 single points on 3 structures in the DFT code, with a search for lower electronic states (110 atoms): 1,715 s on 16 vCPUs (Intel Xeon).", "optB88-vdW single points on 3 structures in the DFT code, with a search for lower electronic states (110 atoms): 1,622 s on 16 vCPUs (Intel Xeon).", "RPBE single points on 3 structures in the DFT code, with a search for lower electronic states (110 atoms): 1,600 s on 16 vCPUs (Intel Xeon).", "r²SCAN+rVV10 force constants by finite differences in the DFT code, 18 runs (38 to 110 atoms): 1,527 to 14,577 s each on 16 vCPUs (AMD EPYC, Intel Xeon)."]}